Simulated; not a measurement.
{"fragment": "Mo((CH3)3CNH)(NH2)", "formula": "MoC4H12N2", "face": "β-Mo₂N(001)", "about": "Part of a network of reactions for the thermal atomic layer deposition of Mo2N on itself. The slab was cut from the crystal at rev-vdW-DF2's lattice (a = 4.244, c = 7.987 Å), and is 10.3 Å thick, with its lowest 67% of atoms held and Mo and N outermost. In rev-vdW-DF2 it had the lowest surface energy of 12 endings with the film's own formula, of 8 low-index faces that aren't polar, each in its smallest cell. In rev-vdW-DF2's tests of this slab with Cl, CO and an adatom, a finer k-mesh than the energies' moved an energy of adsorption by up to 0.03 eV (1.3%), a wider cell (where the site was the same) by 0.01 eV (0.4%), and more held layers by 0.01 eV (0.6%), where the percentages are of those energies' mean size. In rev-vdW-DF2 3.5% of the bulk crystal's phonon modes are imaginary, down to 125i cm⁻¹, so it may distort, though this slab didn't. By that functional's static energies this ending would take up more N wherever the film is stable, so a lone fragment here binds to a face that would probably be partly covered. Vibrations are taken on a rigid slab, so by the reduced mass the stretch of a bond to one of its N, other than H's, can be a quarter or more too low. The film is taken to be this form of the crystal, though it may grow in another, or be amorphous.", "method": "Plane-wave PAW DFT. rev-vdW-DF2 made the structures and vibrations, from starts that learned potentials proposed, and r²SCAN+rVV10, optB88-vdW and RPBE are single points on those structures. optB88-vdW is close kin to rev-vdW-DF2, so their agreement shows little, and RPBE has no dispersion, so it binds large fragments too weakly. A star marks what is adsorbed. Each fragment is alone in its cell on a clean face, where a film that grows is crowded and rough. Energies are electronic, with no zero-point energy unless they say so. The slab is Mo72N36, with its lowest 72 atoms held, in a cell of 1.08 nm² by 27.5 Å, with a dipole correction. Its k-mesh is 2×2 shifted for structures and 3×3 shifted for energies, which are extrapolated from a Gaussian smearing of 0.2 eV. Each energy had a search for lower electronic states. rev-vdW-DF2's also tested for a magnet, and the other methods have spin only where it found one. Free molecules and solids were relaxed in rev-vdW-DF2 too, in cells and meshes of their own, and each method has one cutoff for them and the slab. Atoms count as bonded within 1.22 times the sum of their covalent radii plus 0.1 Å, and hollows of different stacking aren't told apart. Wavenumbers are with the slab held still, so by the reduced mass the stretch of a bond to one of its atoms is too low, by up to about half where that atom is much the lighter.", "search": "The learned potential PET-MAD relaxed 112 starts, which were made by docking it at random sites. It then tried 96 changes to the lowest. Another learned potential relaxed 144 more starts. DFT relaxed 5 of the proposed structures.", "known_errors": ["Against 9 binding energies of H, O and small molecules on Ru, Rh and Ir, derived from measurements, the mean absolute error was 0.33 eV (29% of the mean size) in rev-vdW-DF2, 0.49 (43%) in r²SCAN+rVV10, 0.33 (29%) in optB88-vdW and 0.29 (25%) in RPBE. In rev-vdW-DF2, all of them were too strong. RPBE's error is mostly that of NH₃ and two alkanes, which it binds too weakly or not at all. In rev-vdW-DF2, 7 differences between them of over 0.2 eV (0.61 on average) were 25% off, and 100% had the right sign. So rev-vdW-DF2 missed our pass mark (0.2 eV and 25%, with differences under 50% off and 85% right in sign). Trends between faces are barely tested. No measured case had a halogen, a precursor or a large ligand, or was on Mo or a compound.", "In all 26 whole reactions that were checked against tabulated enthalpies (of metal halides, carbonyls and RuO₄), all four methods put the way from the gaseous precursor to the film too far uphill, by a mean 1.6 to 1.9 eV a molecule (47% to 57% of the mean size). Their spread doesn't show this error, and how it's shared among the steps is unknown.", "A random 75 early fragments were searched again, about three times as hard and from another seed. In rev-vdW-DF2 that found a state over 0.1 eV lower (3% of a mean formation energy) in 6 of them, by at most 0.8 eV. The larger ones among them had had about 50 to 65 starts on PET-MAD, where later ones have 112."], "first_starts_that_became_something_else_on_PET-MAD": {"Mo((CH3)3CNH)* + NH2*": 1}, "formation_energy_eV": {"reaction": "Mo(solid) + 4 CH4(g) + 2 NH3(g) → Mo((CH3)3CNH)(NH2)* + 5 H2(g)", "rev-vdW-DF2": 0.91, "r²SCAN+rVV10": 1.11, "optB88-vdW": 0.67, "RPBE": 3.37, "range": "2.70 eV, 178% of their mean size (0.44 eV without RPBE)", "signs": "agree"}, "in_rev-vdW-DF2": {"bonded": "Mo to 4 Mo; N to 1 Mo (×2)", "bonds_to_the_slab_Å": {"Mo1–Mo(s)": [2.28, 2.77, 2.82, 3.01], "N15–Mo(s)": [2.2], "N17–Mo(s)": [2.18]}, "own_bonds_Å": {"C2–C6": 1.53, "C6–C7": 1.54, "C6–C11": 1.53, "Mo1–N15": 2.11, "C6–N15": 1.49, "Mo1–N17": 2.1}, "bader_charge_e": -0.41, "bader_charges_e": {"Mo1": 0.64, "C2": 0.0, "C6": 0.35, "C7": 0.02, "C11": 0.01, "N15": -1.14, "N17": -1.21}, "work_function_eV": {"clean": 4.15, "with_it": 3.25}, "d_band_centre_of_the_bonded_atoms_when_clean_eV": -0.3, "largest_move_of_a_slab_atom_Å": 0.35, "wavenumbers_cm-1": "56 66 83 120 129 169 188 211 228 248 261 287 327 366 371 379 461 512 528 564 591 681 693 722 757 887 896 918 929 999 1011 1150 1168 1197 1315 1316 1344 1369 1391 1412 1422 1434 1445 1449 1480 2800 2914 2930 2947 2977 2991 2995 3000 3008 3231 3333 3411", "poses_and_their_eV_above_it_on_the_structures_mesh": [["Mo to 4 Mo; N to 1 Mo (×2)", 0.0], ["Mo to 4 Mo; N to 1 Mo (×2)", 0.04]], "structure_Å": "Mo1 0.00 0.00 1.60; C2 -0.34 -2.67 3.41; H3 -0.77 -1.72 3.76; H4 -0.49 -3.41 4.21; H5 -0.89 -3.00 2.52; C6 1.16 -2.52 3.11; C7 1.88 -1.96 4.34; H8 1.50 -0.96 4.58; H9 1.73 -2.61 5.22; H10 2.97 -1.88 4.15; C11 1.74 -3.91 2.78; H12 1.71 -4.56 3.66; H13 1.12 -4.40 1.99; H14 2.78 -3.83 2.42; N15 1.37 -1.56 1.98; H16 2.34 -1.23 2.04; N17 -1.61 1.29 1.96; H18 -2.43 0.92 2.46; H19 -1.44 2.25 2.30; Mo(s) 1.10 1.14 -0.04; Mo(s) -1.71 -1.63 -0.27; Mo(s) -1.80 1.21 -0.21; Mo(s) 1.13 -1.78 -0.20"}, "doubts": ["Some of these results are doubtful; see the notes after them."], "notes_on_the_results": {"doubts": ["It had the program's warning on its electronic state: density in vacuum."]}, "run_times": ["a search for a fragment's poses with the learned potential PET-MAD (127 atoms): 1,132 s on 16 vCPUs (AMD EPYC).", "relaxations with a learned potential, and not DFT (127 atoms): 38 s on one shared H100.", "rev-vdW-DF2 relaxation of a slab, 6 runs (108 to 127 atoms): 56 to 1,765 s each on 16 vCPUs (AMD EPYC, Intel Xeon).", "rev-vdW-DF2 single point on a slab, with a search for lower electronic states, 3 runs (108 to 127 atoms): 31 to 1,487 s each on 16 vCPUs (AMD EPYC, Intel Xeon).", "r²SCAN+rVV10 single point on a slab, with a search for lower electronic states, 2 runs (108 to 127 atoms): 223 to 227 s each on 16 vCPUs (AMD EPYC).", "optB88-vdW single point on a slab, with a search for lower electronic states, 2 runs (108 to 127 atoms): 95 to 390 s each on 16 vCPUs (Intel Xeon).", "RPBE single point on a slab, with a search for lower electronic states, 2 runs (108 to 127 atoms): 70 to 122 s each on 16 vCPUs (AMD EPYC, Intel Xeon).", "rev-vdW-DF2 force constants of an adsorbate by finite differences in the DFT code, 4 runs (127 atoms): 543 to 1,884 s each on 16 vCPUs (Intel Xeon)."]}